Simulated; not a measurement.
{"formula": "C18H12Lu2O14", "space_group": "P-1", "property": "point defect", "of": {"defect": "C vacancy", "site": ["C", "2i", 0.1281, 0.4477, 0.0839]}, "method": {"name": "HSE06 supercell at one k-point, with the atoms held where r²SCAN+rVV10 left them after a search in PBEsol, and corrected for its size", "program": "VASP 6.6.1, with our DFT code for the band gap and the permittivities, and pydefect 0.10.1 for the correction"}, "notes": ["Only the nearest neighbours are listed, so longer bonds may be left out.", "The remaining notes are on the crystal's structure and ground state.", "The gap in r²SCAN+rVV10 is typically 20 to 30% too narrow, by our tests."], "caution": "Some of these results are doubtful; see the notes after them.", "values": {"host_band_gap_eV": 4.33, "stable_charges": [1, 0], "further_charges_may_be_stable": true, "transition_levels": [{"charges": "+1/0", "above_valence_band_eV": 0.24, "below_conduction_band_eV": 4.09}]}, "structure": {"cell": {"a": 6.957, "b": 7.426, "c": 10.077, "alpha": 74.88, "beta": 71.67, "gamma": 87.99}, "sites": [["Lu", "2i", 0.1886, 0.2836, 0.4863], ["H", "2i", 0.228, 0.4101, 0.1489], ["H", "2i", 0.182, 0.8046, 0.0889], ["H", "2i", 0.3398, 0.3887, 0.8959], ["H", "2i", 0.276, 0.6606, 0.332], ["H", "2i", 0.4314, 0.8085, 0.8497], ["H", "2i", 0.4937, 0.5859, 0.333], ["C", "2i", 0.0639, 0.4905, 0.8565], ["C", "2i", 0.126, 0.4659, 0.7077], ["C", "2i", 0.1281, 0.4477, 0.0839], ["C", "2i", 0.1913, 0.4373, 0.9415], ["C", "2i", 0.212, 0.9886, 0.2794], ["C", "2i", 0.3222, 0.8888, 0.0496], ["C", "2i", 0.3602, 0.997, 0.1339], ["C", "2i", 0.4176, 0.9285, 0.5575], ["C", "2i", 0.4613, 0.8909, 0.9161], ["O", "2i", 0.0317, 0.5374, 0.6193], ["O", "2i", 0.1117, 0.8344, 0.3485], ["O", "2i", 0.198, 0.1291, 0.3273], ["O", "2i", 0.2471, 0.9887, 0.6062], ["O", "2i", 0.2672, 0.357, 0.6723], ["O", "2i", 0.3583, 0.5502, 0.3346], ["O", "2i", 0.4707, 0.7638, 0.5921]], "relaxed_in": "r²SCAN+rVV10", "starting_structure": "a measured one from the Crystallography Open Database"}, "ground_state": {"method": "r²SCAN+rVV10", "program": "our DFT code", "energy_above_hull_meV_per_atom": 130, "magnetic_order": "none"}, "notes_on_the_results": {"notes": ["Charges from +2 to −2 were calculated, in a supercell of 92 atoms whose images lie 10.0 Å apart. There, at one mean-value k-point, away from Γ, VASP relaxed eleven defect structures with PBEsol, and then, with r²SCAN+rVV10, the best at each charge that the defect held. A relaxation stops, often at its first step in the second functional, once it is predicted to gain under 4 meV more in the first or 8 meV in the second, and that gain is counted. One that runs out of steps may have up to 50 meV left. The size correction (after Kumagai and Oba) uses a static permittivity of 4.1 to 5.9 by axis. Of three sites it is on the one that is lowest at a charge of 0, by 2.00 and 2.07 eV in PBEsol. Its other charges were started only there, and on another site its levels may differ. Of the nine sites that C has, only three were calculated.", "VASP then ran HSE06 on three of the defect's structures and on the perfect cell, with the atoms held. Those are the states that were stable in r²SCAN or might become so, and the hybrid hasn't tested any other charge. The valence-band top is the perfect cell's highest level, moved by r²SCAN's step from its k-point to the true top, and the gap of 4.3 eV is HSE06's by our DFT code.", "As the Fermi level rises through the gap, the defect's charge seems to go from +1 to 0. (+1/0) lies 0.24 eV above the valence-band top and 4.09 eV below the conduction-band bottom. No negative state was found to be stable in the gap (though the crossing (0/−1) lies only 0.15 eV inside the conduction band).", "Counting from the valence-band top, the study from r²SCAN+rVV10's energies, in the same gap, has (+1/0) at 0.46 eV; (0/−1) at 4.12 eV.", "At a charge of 0, one H atom nearby moves 2.1 Å, into the empty site, and then has 1 C at 1.10 Å, while one other H atom moves 1.3 Å towards the site, and 3 atoms have between them formed 1 C–H bond of 1.10 Å and 1 C–C bond of 1.52 Å. At a charge of +1, with one unpaired electron and 63% of the atoms' spin on two C, one H atom nearby moves 1.9 Å, into the empty site, and then has 1 C at 1.10 Å, while one other H atom moves 1.5 Å towards the site, and 3 atoms have between them formed 1 C–H bond of 1.10 Å and 1 C–C bond of 1.51 Å.", "At a charge of +1, HSE06 leaves a force of 0.9 eV/Å, net of any in the perfect cell, on an atom, so that state might gain up to some tenths of an eV by relaxing.", "The study in r²SCAN has these doubts, which the hybrid hasn't tested. A separate search, for the crystal's doping limits, found this defect lower, with a formation energy at the valence-band top of 9.29 eV at a charge of −2, though perhaps on another site. So a stable charge or a level may be missing or wrong here.", "In the study in r²SCAN, the last hole at a charge of +1 is bound hardly more deeply, if at all, than one that traps itself in the perfect crystal, which gains 1.21 eV with its self-interaction avoided. So it may belong or pass to the host, and that charge may not be stable. HSE06 often makes so wide a gap too narrow, by a few tenths of an eV or, in the widest, by over 2 eV, so levels may lie further from one edge or both than is given, and one just inside the true gap may be missed."], "on_the_method": {"known_error": "This sort of defect wasn't checked systematically, but donors' levels deeper than 0.1 eV were 0.3 eV from measured ones on average, and anion vacancies' 0.5 eV."}}, "run_times": {"this_property": ["Our DFT code, r²SCAN single point, 2 runs (46 atoms): 8 s (24 k-points) and 24 s (100 k-points) on 16 vCPUs (AMD EPYC).", "Our DFT code, r²SCAN single point with band energies, 3 runs (46 atoms, 24 k-points): from 16 s (bands at 15 k-points) to 28 s (bands at 108 k-points) on 16 vCPUs, summing to 61 s.", "Our DFT code, HSE06 single point with band energies (46 atoms, 12 k-points, bands at 3 k-points): 2.6 min on 16 vCPUs (AMD EPYC).", "Our DFT code, r²SCAN single point with band energies (46 atoms, 48 k-points, bands at 4 k-points): 8 s on 16 vCPUs (AMD EPYC).", "Our DFT code, r²SCAN DFPT Γ-point phonons, permittivity and Born charges with their ground state (46 atoms, 24 k-points, further k-points of its own for the field's response): 4.3 min on 16 vCPUs (Intel Xeon).", "pydefect, finite-size charge corrections, 14 runs: 2 to 3 s each on 4 vCPUs, summing to 32 s.", "Its runs, timed or not, include those on the perfect crystal, and the semilocal search for the defect's structures."]}}